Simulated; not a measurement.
{"material": "amorphous SiO₂", "defect": "La in place of Si", "method": "These results are calculated by density functional theory, in the hybrid HSE06 unless a key names another functional. The film is modelled by 6 periodic cells, with no surface, which were chosen from 12 for a low energy, a wide gap and few dangling bonds. First the learned potential PET-MAD-S 1.6 quenched them from the melt at about 80 K/ps, with springs to keep hot anions from pairing. r²SCAN then aged each by keeping whichever of over 100 local disturbances lowered it, and r²SCAN+rVV10 relaxed it to zero stress. Plain r²SCAN then relaxed its atoms once more. Each site is a random Si atom of a cell. The film only relaxes about the defect, and isn't melted or annealed with it, so an impurity that was there during growth may be bonded otherwise. Our plane-wave PAW DFT code relaxed each charge at fixed volume and spin, first in r²SCAN (500 eV) from distorted starts and from the neighbouring charges' structures, and then in HSE06 (450 eV) from the best of those, at the k-point (¼, ¼, ¼), with Γ too for the band edges. Spin–orbit coupling and zero-point motion are left out. Charged cells have Kumagai and Oba's correction, and vertical levels that of Gake et al., both in our own code, with the film's dielectric constants from perturbation theory in r²SCAN, at Γ in one to three of its cells.", "known_error": "In our tests, mostly on vacancies, H and main-group guests in oxides and nitrides, a site's thermodynamic level in HSE06 moved by 0.05 eV in VASP at the same structures (root mean square), by 0.2 in a cell four times as large, and by 0.2 with 60% more starts, which moved a mean of six sites by 0.1. Most hardly moved, and a few by 1 eV or more. Those starts moved HSE06's vertical levels by 0.4 eV, and formation energies in both HSE06 and r²SCAN by 0.2, apart from two sites in Si₃N₄. Where we compared them, HSE06's gaps of such cells lay from about 1.5 eV under measured ones (SiO₂ and AlN) to about 1 over (Nb₂O₅), so whether a level near an edge is in a real film's gap isn't settled.", "check_against_measurements": "In HSE06, eleven vertical levels in amorphous oxides were 0.9 eV from measured absorption, photoemission and detrapping energies (root mean square), which misses our bar of 0.6, though an absorption also has the attraction that these leave out. The error in a change was 1.2 eV, against 2.1 for predicting none. HSE06's thermodynamic levels in two silicate glasses failed against redox potentials in melts: under 80% of pairs were in order, and changes were worse than predicting none. A melt compensates each charge and these cells don't, and the errors follow the defect's charge, by about 1 eV for each unit.", "warnings": ["Some of these results are doubtful; see the notes after them."], "definitions": "A level is the Fermi level at which two relaxed charges are equal in energy, whatever barrier lies between them. A vertical level keeps the atoms of its first charge, and has no attraction between electron and hole. Each method's edges are its own highest filled and lowest empty levels of the same cell with nothing added. They can be tail states, and they and the film's own traps can lie on the miscoordinated atoms that a fast quench leaves. U is the level at which a charge gains an electron less that at which it loses one. It is given only at sites where every carrier is on or beside the defect, and the spin on the La changes in both steps with no bond between anions made or broken, so its mean needn't be the difference of the mean levels. A carrier counts as spread if under about half of it lies in a sphere of 15 atoms' volume. So small a cell can't hold a shallow, hydrogen-like state. A state with no unpaired electron is spin-restricted. Each method has its own state of each charge, which is the lowest that it found, except that one with a spread carrier has to be 0.7 eV lower to count, and one with a carrier trapped elsewhere 0.5 eV. Charges that weren't tried can be lower, as the film itself can trap further carriers. A bond is any contact within 0.45 Å of the covalent radii's sum that no third atom bridges at over 80°. Formation energies have the Fermi level at the method's own valence edge, and exchange atoms with double hcp La and Si. They leave out what the glass itself gained, where undoing the defect shows a gain. If the La held all the change, its formal valence would be the charge plus 4. An atom's spin or share is that in its Voronoi cell.", "charges_tried": ["0", "−1"], "site": "3 of 6", "place_angstrom": [10.43, 5.05, 2.49], "bonds_of_the_Si_that_was_there_in_r2scan": "O at 1.59, O at 1.60, O at 1.60, O at 1.63 Å", "the_host_cells_atoms_by_number_of_bonds_in_r2scan": {"O": {"2": 72}, "Si": {"4": 36}}, "structure_before_relaxing_made_from_the_r2scan_host": {"lattice_angstrom": [[11.573, 0.278, -0.173], [0.278, 11.647, -0.398], [-0.173, -0.398, 12.012]], "positions_angstrom": {"O1": [11.55, 1.8, 0.83], "O2": [6.22, 11.76, 7.34], "O3": [9.06, 4.94, 7.55], "O4": [9.46, 1.67, 4.5], "O5": [2.82, 9.29, 10.07], "O6": [7.83, 0.16, 9.58], "O7": [5.97, 9.45, 3.18], "O8": [5.04, 8.09, 9.3], "O9": [9.36, 8.62, 0.98], "O10": [10.92, 0.62, 6.37], "O11": [7.13, 5.08, 9.16], "O12": [0.29, 8.32, 0.13], "O13": [6.18, 2.17, 6.28], "O14": [11.46, 4.52, 8.47], "O15": [6.84, 6.25, 6.73], "O16": [9.42, 6.23, 2.07], "O17": [9.95, 2.42, 8.13], "O18": [7.97, 3.73, 5.26], "O19": [4.25, 6.67, 6.3], "O20": [4.4, 7.66, 2.12], "O21": [3.64, 11.32, 11.55], "O22": [7.16, 9.54, 8.37], "O23": [1.06, 10.72, 11.32], "O24": [9.03, 8.34, 3.58], "O25": [0.81, 1.28, 8.5], "O26": [10.84, 4.31, 1.14], "O27": [2.21, 3.88, 9.85], "O28": [11.27, 8.5, 5.04], "O29": [9.69, 3.98, 3.41], "O30": [7.28, 8.12, 10.61], "O31": [9.84, 0.25, 11.17], "O32": [7.1, 7.46, 2.0], "O33": [9.38, 9.54, 9.69], "O34": [6.67, 11.41, 4.75], "O35": [1.03, 6.26, 1.43], "O36": [5.77, 2.05, 1.22], "O37": [2.91, 9.65, 0.79], "O38": [0.55, 5.64, 10.83], "O39": [10.62, 11.47, 8.32], "O40": [3.7, 2.53, 2.79], "O41": [3.81, 9.52, 7.5], "O42": [4.88, 0.26, 3.14], "O43": [10.87, 10.9, 0.81], "O44": [11.3, 9.16, 2.58], "O45": [2.97, 0.24, 9.46], "O46": [2.83, 4.79, 7.46], "O47": [3.2, 2.32, 7.94], "O48": [2.83, 7.27, -0.07], "O49": [8.33, 0.5, 6.56], "O50": [5.54, 6.06, 10.92], "O51": [5.14, 8.74, -0.09], "O52": [2.07, 9.24, 5.57], "O53": [10.55, 3.68, 5.95], "O54": [6.18, 2.53, 3.71], "O55": [4.28, 10.4, 4.9], "O56": [2.76, 7.27, 8.41], "O57": [4.34, 1.89, 10.96], "O58": [8.51, 7.28, 8.47], "O59": [1.81, 7.33, 3.75], "O60": [1.57, 6.69, 6.22], "O61": [5.64, 11.17, 9.85], "O62": [9.91, 10.68, 4.3], "O63": [0.06, 3.0, 11.02], "O64": [4.72, 4.18, 9.17], "O65": [2.75, 4.99, 2.92], "O66": [5.87, 7.0, 4.3], "O67": [11.7, 5.56, 3.37], "O68": [1.82, 3.33, 1.11], "O69": [5.49, 4.56, 5.28], "O70": [2.43, 0.01, 6.89], "O71": [6.23, 3.59, 11.29], "O72": [4.28, 4.17, 0.85], "Si73": [10.28, 3.91, 7.55], "Si74": [9.55, 11.15, 9.48], "Si75": [2.54, 10.13, 11.44], "Si76": [1.23, 6.99, 0.02], "Si77": [10.85, 9.31, 1.02], "Si78": [2.36, 0.97, 8.18], "Si79": [3.82, 8.29, 0.74], "Si80": [5.73, 7.65, 10.69], "Si81": [1.28, 7.89, 5.18], "Si82": [9.57, 0.42, 5.51], "Si83": [10.37, 9.19, 3.91], "Si84": [8.11, 8.6, 9.3], "Si85": [7.85, 5.89, 7.96], "Si86": [3.59, 8.6, 8.82], "Si87": [5.63, 6.13, 5.65], "Si88": [6.75, 11.07, 8.69], "Si89": [8.7, 7.67, 2.13], "Si90": [5.91, 4.7, 10.13], "Si91": [0.65, 4.19, 10.08], "Si92": [2.87, 6.34, 7.09], "Si93": [5.47, 10.8, 3.89], "Si94": [10.89, 1.11, 7.92], "Si95": [5.82, 7.87, 2.92], "Si96": [3.24, 10.19, 6.12], "Si97": [6.72, 0.65, 6.44], "Si98": [4.03, 0.35, 10.66], "Si99": [0.32, 3.05, 0.6], "Si100": [9.45, 3.27, 4.8], "Si101": [5.29, 3.13, 0.09], "Si102": [1.47, 5.98, 2.95], "Si103": [3.26, 3.78, 8.63], "Si104": [3.12, 3.77, 1.92], "Si105": [5.14, 1.8, 2.71], "Si106": [6.44, 3.27, 5.12], "Si107": [11.2, 0.36, 0.21], "La108": [10.43, 5.05, 2.49]}}, "gap_in_hse06_ev": 7.48, "gap_in_r2scan_ev": 6.37, "levels": [{"charges": "0/−1", "above_valence_edge_in_hse06_ev": 2.56, "below_conduction_edge_in_hse06_ev": 4.92, "above_valence_edge_in_r2scan_ev": 1.79, "notes_on_hse06": ["Here the spin changes on the atoms beside the La, and hardly on the La itself."]}], "vertical_levels": [{"from_charge": "0", "to_charge": "−1", "above_valence_edge_in_hse06_ev": 4.66, "below_conduction_edge_in_hse06_ev": 2.82}, {"from_charge": "−1", "to_charge": "0", "above_valence_edge_in_hse06_ev": 1.32, "below_conduction_edge_in_hse06_ev": 6.15}], "states_in_hse06": [{"charge": "0", "unpaired_electrons": 1, "carriers": "on or beside the defect", "lowest_of_the_charges_tried_at_fermi_levels": "below 2.56 eV", "formation_energy_in_r2scan_ev": 2.77, "bonds_of_the_added_La": "O at 2.14, O at 2.20, O at 2.40, O at 2.49, O at 2.75, O at 2.83 Å", "atoms_with_most_spin": [{"atom": "O29", "spin": 0.61, "from_the_added_atom_angstrom": 2.5, "bonds": "Si at 1.62, La at 2.49 Å"}, {"atom": "O67", "spin": 0.35, "from_the_added_atom_angstrom": 2.4, "bonds": "Si at 1.62, La at 2.40 Å"}], "other_minima": [{"uncorrected_energy_over_this_in_hse06_ev": 0.14, "unpaired_electrons": 1}], "unpaired_electrons_tried_in_either_method": [1], "starts": {"HSE06": 4, "r²SCAN": 9}, "largest_force_ev_per_angstrom": 0.035, "relaxed_positions_of_atoms_that_moved_over_0.15_angstrom": {"O1": [12.09, 1.61, 0.67], "O2": [6.51, 12.33, 7.65], "O4": [9.65, 1.43, 4.68], "O5": [2.75, 9.12, 9.84], "O6": [7.86, 0.25, 10.04], "O7": [6.11, 9.73, 3.77], "O8": [5.13, 8.35, 9.24], "O9": [9.42, 9.25, 1.08], "O10": [10.73, 0.34, 6.72], "O12": [0.26, 8.15, 0.35], "O13": [7.0, 2.5, 6.19], "O14": [11.39, 4.54, 8.66], "O16": [8.89, 6.65, 1.18], "O17": [9.83, 2.43, 8.27], "O18": [8.62, 3.77, 4.48], "O19": [4.4, 6.52, 5.93], "O20": [4.42, 8.18, 2.35], "O21": [3.52, 11.19, 11.4], "O22": [7.23, 9.8, 8.43], "O23": [0.96, 10.46, 11.03], "O24": [9.06, 8.07, 3.42], "O26": [10.68, 3.83, 0.74], "O27": [2.33, 4.17, 9.59], "O28": [11.14, 8.16, 5.14], "O29": [11.09, 3.27, 3.58], "O31": [9.79, -0.02, 11.71], "O32": [6.98, 8.28, 1.86], "O34": [5.94, 11.99, 5.17], "O35": [0.68, 5.98, 1.7], "O37": [2.8, 9.57, 0.6], "O38": [0.66, 5.52, 11.06], "O39": [10.62, 11.63, 8.8], "O40": [3.9, 2.66, 2.9], "O41": [3.7, 9.45, 7.28], "O43": [11.54, 10.9, 1.17], "O44": [11.37, 8.98, 2.75], "O46": [3.07, 4.67, 7.12], "O48": [2.75, 7.05, 0.53], "O49": [8.15, 0.13, 6.41], "O50": [5.44, 6.06, 10.56], "O51": [4.98, 8.51, -0.15], "O52": [1.78, 9.25, 5.51], "O53": [10.74, 3.5, 6.17], "O54": [6.49, 2.43, 3.6], "O55": [3.88, 10.51, 4.69], "O56": [3.2, 7.05, 8.27], "O57": [4.13, 1.92, 11.02], "O61": [5.61, 11.32, 9.88], "O62": [9.93, 10.42, 4.42], "O63": [0.58, 2.85, 10.96], "O64": [4.84, 4.0, 8.93], "O66": [6.16, 7.16, 4.16], "O67": [11.73, 5.39, 3.83], "O68": [1.81, 3.4, 1.32], "O69": [6.13, 4.67, 4.88], "O70": [2.19, -0.02, 6.89], "Si74": [9.54, 11.15, 9.88], "Si75": [2.48, 9.97, 11.2], "Si76": [1.15, 6.79, 0.36], "Si77": [11.04, 9.38, 1.23], "Si79": [3.75, 8.29, 0.87], "Si82": [9.56, 0.13, 5.64], "Si83": [10.33, 8.92, 3.98], "Si86": [3.66, 8.55, 8.63], "Si87": [5.9, 6.18, 5.42], "Si88": [6.86, 11.32, 8.87], "Si89": [8.57, 8.06, 1.81], "Si90": [5.92, 4.66, 9.94], "Si91": [0.81, 4.2, 10.11], "Si92": [3.12, 6.24, 6.88], "Si93": [5.26, 11.06, 4.06], "Si94": [10.78, 1.1, 8.15], "Si95": [5.89, 8.31, 3.05], "Si96": [2.99, 10.19, 6.0], "Si97": [6.76, 0.94, 6.56], "Si99": [0.5, 2.91, 0.52], "Si100": [10.07, 2.99, 4.8], "Si102": [1.38, 5.78, 3.18], "Si103": [3.34, 3.76, 8.41], "Si105": [5.28, 1.85, 2.69], "Si106": [7.05, 3.35, 4.8], "Si107": [11.44, 0.22, 0.3], "La108": [9.91, 5.06, 2.31]}}, {"charge": "−1", "unpaired_electrons": 0, "lowest_of_the_charges_tried_at_fermi_levels": "above 2.56 eV", "formation_energy_in_r2scan_ev": 4.56, "correction_included_in_hse06_ev": 0.21, "bonds_of_the_added_La": "O at 2.19, O at 2.27, O at 2.29, O at 2.30, O at 2.75, O at 3.11 Å", "other_minima": [{"uncorrected_energy_over_this_in_hse06_ev": 0.23, "unpaired_electrons": 0}], "unpaired_electrons_tried_in_either_method": [0], "starts": {"HSE06": 2, "r²SCAN": 8}, "largest_force_ev_per_angstrom": 0.028, "relaxed_positions_of_atoms_that_moved_over_0.15_angstrom": {"O1": [12.06, 1.67, 0.64], "O2": [6.27, 12.17, 7.68], "O4": [9.22, 1.33, 4.84], "O5": [2.79, 9.19, 9.9], "O6": [7.81, 0.22, 9.96], "O7": [6.07, 9.65, 3.6], "O8": [5.11, 8.22, 9.21], "O9": [9.37, 9.14, 1.07], "O10": [10.72, 0.32, 6.67], "O12": [0.24, 8.22, 0.32], "O13": [6.8, 2.4, 6.33], "O15": [7.0, 6.32, 6.66], "O16": [8.98, 6.5, 1.24], "O17": [9.86, 2.39, 8.29], "O18": [8.41, 3.77, 4.7], "O19": [4.45, 6.65, 6.07], "O20": [4.4, 8.05, 2.27], "O21": [3.46, 11.28, 11.45], "O22": [7.19, 9.71, 8.45], "O23": [0.93, 10.49, 11.06], "O24": [9.07, 8.01, 3.43], "O26": [10.76, 3.98, 0.68], "O27": [2.35, 4.28, 9.61], "O28": [11.2, 8.18, 5.1], "O29": [10.61, 3.01, 3.45], "O31": [9.76, 0.08, 11.62], "O32": [6.98, 8.06, 1.84], "O33": [9.33, 9.53, 9.84], "O34": [6.09, 11.79, 5.12], "O35": [0.8, 6.11, 1.66], "O37": [2.82, 9.62, 0.65], "O38": [0.57, 5.56, 10.99], "O39": [10.59, 11.55, 8.73], "O40": [3.84, 2.7, 2.87], "O41": [3.73, 9.49, 7.34], "O43": [11.39, 10.95, 1.11], "O44": [11.31, 9.09, 2.75], "O46": [3.13, 4.73, 7.15], "O48": [2.74, 7.12, 0.31], "O49": [8.11, 0.05, 6.75], "O50": [5.46, 6.02, 10.66], "O51": [4.99, 8.57, -0.18], "O52": [1.77, 9.3, 5.61], "O53": [10.63, 3.37, 6.1], "O54": [6.35, 2.42, 3.73], "O55": [3.92, 10.43, 4.72], "O56": [3.02, 7.12, 8.29], "O59": [1.9, 7.45, 3.73], "O60": [1.74, 6.7, 6.17], "O62": [9.75, 10.32, 4.56], "O63": [0.64, 2.87, 10.92], "O64": [4.86, 4.0, 8.99], "O65": [2.96, 5.2, 2.89], "O66": [6.1, 7.08, 4.16], "O67": [12.02, 5.56, 3.84], "O68": [1.84, 3.47, 1.3], "O69": [5.92, 4.61, 5.08], "Si74": [9.51, 11.15, 9.83], "Si75": [2.46, 10.02, 11.26], "Si76": [1.13, 6.86, 0.27], "Si77": [10.97, 9.41, 1.21], "Si82": [9.41, 0.05, 5.78], "Si83": [10.29, 8.92, 3.99], "Si86": [3.63, 8.56, 8.67], "Si87": [5.88, 6.17, 5.49], "Si88": [6.78, 11.22, 8.89], "Si89": [8.59, 7.9, 1.82], "Si90": [5.95, 4.64, 9.99], "Si91": [0.8, 4.23, 10.07], "Si92": [3.1, 6.3, 6.9], "Si93": [5.27, 10.97, 4.02], "Si94": [10.79, 1.06, 8.12], "Si95": [5.87, 8.18, 2.99], "Si96": [3.03, 10.2, 6.04], "Si97": [6.69, 0.82, 6.65], "Si99": [0.52, 2.98, 0.49], "Si100": [9.81, 2.85, 4.77], "Si102": [1.55, 5.97, 3.14], "Si103": [3.35, 3.82, 8.45], "Si104": [3.21, 3.9, 1.98], "Si106": [6.87, 3.31, 4.96], "Si107": [11.39, 0.29, 0.28], "La108": [10.21, 5.04, 2.52]}}], "notes_on_the_results": {"warnings": ["HSE06 often shares a hole between two O in silica, as at five of our six sites of Al there, where spin resonance finds it on one."]}}